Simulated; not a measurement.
{"formula": "CsLiTl2Cl8", "space_group": "R32", "property": "relaxed structure and formation energy", "method": {"name": "r²SCAN+rVV10", "program": "dft"}, "notes": ["The values with spin–orbit coupling rest on a further run, with no atom moved. All the others leave it out.", "The hull is built from a list of measured and predicted phases of these elements, in the same method. Most of those were relaxed by a learned potential and then loosely by DFT, which in a few left the potential's cell as it was.", "Without spin–orbit coupling, which lowers free atoms of Tl, Pb, Bi and Po, the cohesive energy is too high.", "A label such as Cl1 counts that element's sites, in the structure's order.", "The formation energy is relative to bcc Cs, bcc Li, hcp Tl and Cl₂ molecules.", "Our list of phases has no other structure of this formula, so none was compared.", "The gap of a halide in r²SCAN+rVV10 is typically 25 to 35% too narrow, by our tests."], "values": {"formation_energy_eV_per_atom": -1.347, "energy_above_hull_meV_per_atom": 65, "cohesive_energy_eV_per_atom": 2.81, "band_gap_eV": 2.58, "gap_is_direct": false, "least_direct_gap_eV": 2.64, "density_g_per_cm3": 4.01, "volume_Å3_per_atom": 28.72, "magnetic_order": "none", "formation_energy_with_spin_orbit_eV_per_atom": -1.338, "band_gap_with_spin_orbit_eV": 2.57, "least_direct_gap_with_spin_orbit_eV": 2.63, "dimensions_of_bonding": 3, "is_polar": false, "nearest_neighbours_Å": {"Tl–Cl": 2.45, "Li–Cl": 2.66, "Cs–Cl": 3.71}, "neighbours": {"Cs": "12 Cl (6 at 3.71 and 6 at 3.72 Å) [CsCl₁₂ anticuboctahedron]", "Li": "6 Cl at 2.66 Å [LiCl₆ trigonal prism]", "Tl": "4 Cl (3 at 2.45 and 1 at 2.46 Å) [TlCl₄ tetrahedron, angles 105 to 114°]", "Cl1": "1 Tl at 2.46 Å and 3 Cs at 3.71 Å", "Cl2": "1 Tl at 2.45 Å, 1 Li at 2.66 Å and 1 Cs at 3.72 Å"}, "lowest_mixture_of_other_formulas": [{"formula": "TlCl3", "space_group": "C2/m", "share_of_atoms": 0.444, "formation_energy_eV_per_atom": -0.939, "structure_is_from": "the Materials Project"}, {"formula": "Cs3Tl2Cl9", "space_group": "R-3c", "share_of_atoms": 0.389, "formation_energy_eV_per_atom": -1.647, "structure_is_from": "the Materials Project"}, {"formula": "LiCl", "space_group": "Fm-3m", "share_of_atoms": 0.167, "formation_energy_eV_per_atom": -2.126, "structure_is_from": "the Materials Project"}], "energy_above_that_mixture_meV_per_atom": 65}, "structure": {"cell": {"a": 6.424, "c": 28.936}, "sites": [["Cs", "3a", 0, 0, 0], ["Li", "3b", 0, 0, 0.5], ["Tl", "6c", 0, 0, 0.2476], ["Cl", "6c", 0, 0, 0.3325], ["Cl", "18f", 0.0011, 0.369, 0.2258]], "relaxed_in": "r²SCAN+rVV10", "before_relaxation": {"source": "a calculated one from the Alexandria database", "space_group": "R32", "cell": {"a": 6.636, "c": 31.008}, "sites": [["Cs", "3a", 0, 0, 0], ["Li", "3b", 0, 0, 0.5], ["Tl", "6c", 0, 0, 0.2448], ["Cl", "6c", 0, 0, 0.3247], ["Cl", "18f", 0.0129, 0.3661, 0.2239]]}}, "notes_on_the_results": {"notes": ["DFT reaches this structure both by itself and after a learned potential has taken the relaxation's first steps. No distortion of lower symmetry was looked for, except any that an order of spins or orbitals brings, so the crystal may be unstable against one.", "Through its 6 Cl, Li shares corners with 6 Tl. Through its 4 Cl, Tl shares corners with 3 Li. That count leaves out Cs.", "No moments survive from a start with parallel spins.", "The band gap is indirect, from a point near k = (0, 0, 1.2) to Γ. At their nearest, the two edges' k-points lie 0.26 Å⁻¹ apart. The least direct gap lies at a point near k = (0, 0, 0.25). Here k is in the reciprocal axes of the conventional cell."], "on_the_method": {"known_error": "On compounds with a large volume per atom in our tests, it missed measured formation enthalpies by 0.06 eV per atom and volumes by 1.7% on average. Its competing phases and elements may have used any of our builds. Put on one zero, their energies agreed within 0.13 meV per atom in nine of ten, but about one magnetic run in fifty ended in another state."}}, "run_times": {"relaxation_and_ground_state": ["The learned potential PET-MAD, first guess at the structure, which DFT may not use (12 atoms): 11 s on 4 vCPUs (AMD EPYC).", "r²SCAN+rVV10 single point, 4 runs (12 atoms): from 10 s (25 k-points) to 32 s (36 k-points, spin-polarised) on 4 vCPUs (Intel Xeon), summing to 94 s.", "r²SCAN+rVV10 relaxation, 3 runs (12 atoms): from 9 s (25 k-points, 2 steps) to 21 s (36 k-points, 6 steps) on 4 vCPUs (Intel Xeon), summing to 48 s.", "r²SCAN+rVV10 single point with band energies (12 atoms, 36 k-points, bands at 40 k-points): 10 s on 16 vCPUs (Intel Xeon).", "r²SCAN+rVV10 single point with band energies, 2 runs (12 atoms, 36 k-points): 14 s (bands at 6 k-points) and 14 s (bands at 14 k-points) on 4 vCPUs (Intel Xeon).", "r²SCAN+rVV10+SOC single point with band energies (12 atoms, 25 k-points, bands at 11 k-points): 18 s on 16 vCPUs (Intel Xeon).", "Together these used 20 vCPU-minutes."]}}